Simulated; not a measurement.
{"formula": "Rb2KAcF8", "space_group": "I-4m2", "property": "band gap", "method": {"name": "HSE06, without phonons or spin–orbit coupling", "program": "dft", "known_error": "In our tests HSE06 and r²SCAN disagreed on which magnets are half-metals, as on Co₂MnSi and Co₂FeSi, and we have no test of one spin's gap against measurement."}, "notes": ["HSE06 exaggerates a metal's splitting of the spins, and can make a half-metal of one that really has no such gap, or no moments.", "The calculation keeps the crystal's symmetry, so it could miss a gap that needs orbitals or charges to order, or atoms to pair.", "The remaining notes are on the crystal's structure and ground state.", "r²SCAN can give a metal moments that are too large, or that the real one lacks, and can choose the wrong order."], "caution": "The crystal's structure or ground state is in some doubt; see the notes after the results.", "values": {"band_gap_eV": 0.0, "gap_of_one_spin_eV": 9.17, "sizes_of_the_largest_moments_within_atomic_spheres_μB": {"F": 0.27}}, "structure": {"cell": {"a": 6.725, "c": 10.528}, "sites": [["Rb", "2a", 0, 0, 0], ["Rb", "2c", 0, 0.5, 0.25], ["K", "2b", 0, 0, 0.5], ["Ac", "2d", 0, 0.5, 0.75], ["F", "16j", 0.222, 0.2662, 0.6301]], "relaxed_in": "r²SCAN", "starting_structure": "a calculated one from the Alexandria database"}, "ground_state": {"method": "r²SCAN", "program": "dft", "energy_above_hull_meV_per_atom": 128, "band_gap_eV": 0.0, "band_gap_with_spin_orbit_eV": 0.0, "magnetic_order": "ferromagnetic", "kind_of_order_is_decided_in_this_method": false}, "notes_on_the_results": {"notes": ["It is a half-metal in HSE06: the majority spin has a gap of 9.17 eV, with the Fermi level about 1.9 eV above the gap's lower edge.", "In r²SCAN it is a half-metal too.", "The remaining notes are on the crystal's structure and ground state.", "Started from a learned potential's guess instead, DFT relaxes the crystal into another form, with space group C2 and 20.22 Å³ per atom, which is 40 meV per atom lower, and which the energy above the hull doesn't count.", "The magnetic order is undecided, since the lowest states are too close to rank with confidence.", "The crystal's carriers and moments are those of holes in its anions' p bands. A functional without exact exchange spreads such holes too far, and so can a hybrid on the same symmetric structure. A real crystal would probably trap them, on single anions or in bonds between two, and not be a magnetic metal."]}, "run_times": {"this_property": ["HSE06 single point with band energies (12 atoms, 75 k-points, bands at 10 k-points, spin-polarised): 36 s on 32 vCPUs (AMD EPYC)."]}}